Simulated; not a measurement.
{"formula": "La2Ni5B4", "space_group": "C2/m", "property": "surface energy and work function", "of": {"face": "(1 1 0)", "termination": "B, with Ni at 0.31 Å beneath it as cut"}, "method": {"name": "r²SCAN on a slab", "program": "dft", "known_error": "In our r²SCAN tests, work functions were 0.2 eV too low on average and up to 0.7 (37 faces of 16 crystals), and five elements' mean surface energies within 21% of measurement; compounds' are untested."}, "notes": ["The slab has no spin, so any moment that Ni would take up at the face is left out.", "The surface stress is rough: in our test on one face of a metal, it went from 0.8 to 1.9 N/m with the mesh and the thickness.", "The cut breaks 18.6 La–Ni (2.93 to 3.30 Å), 18.6 Ni–B (2.09 to 2.20 Å), 12.4 La–B (2.89 to 2.97 Å), 9.3 Ni–Ni (2.54 to 2.77 Å), 6.2 La–La (3.44 to 3.65 Å) and 3.1 B–B (1.73 Å) bonds per nm², for the two new faces together.", "The slab is bare and stoichiometric. A learned potential (PET-OMat) chose its cut and starting positions, from which r²SCAN relaxed it. A reconstruction may have been missed, and no other thickness was tried."], "structure": {"cell": {"a": 9.751, "b": 5.123, "c": 6.78, "beta": 124.87}, "sites": [["La", "4i", 0.2743, 0, 0.8526], ["Ni", "2a", 0, 0, 0], ["Ni", "8j", 0.0776, 0.2525, 0.3746], ["B", "4i", 0.2212, 0, 0.3403], ["B", "4i", 0.403, 0, 0.3646]], "relaxed_in": "r²SCAN", "starting_structure": "a measured one from the Crystallography Open Database", "slab": {"atoms": 33, "thickness_A": 12.9, "surface_cell": {"a": 5.51, "b": 6.21, "gamma": 109.5}}}, "values": {"surface_energy_J_per_m2": 1.66, "work_function_eV": 3.23, "tensile_surface_stress_averaged_over_directions_N_per_m": 2.1, "outer_atoms_move_out_from_slab_middle_A": {"B": -0.4}}, "ground_state": {"method": "r²SCAN", "program": "dft", "energy_above_hull_meV_per_atom": 3, "magnetic_order": "none"}, "run_times": {"this_property": ["The learned potential PET-OMat, first guess at the structure, which DFT may not use (11 atoms): 8 s on 4 vCPUs (AMD EPYC).", "The learned potential PET-OMat, screening and relaxations of candidate slabs, 3 runs (at most 112 atoms): from 46 s (1 face) to 3.6 min (13 faces) on 16 vCPUs (Intel Xeon), summing to 5.3 min.", "r²SCAN relaxation in a fixed cell, 4 runs (cell with vacuum): from 44 s (22 atoms, 64 k-points, 5 steps) to 62 s (33 atoms, 42 k-points, 7 steps) on 16 vCPUs (AMD EPYC), summing to 3.5 min.", "r²SCAN single point, 8 runs: from 37 s (22 atoms, 121 k-points, cell with vacuum) to 79 s (44 atoms, 60 k-points, cell with vacuum) on 16 vCPUs (AMD EPYC), summing to 7.0 min.", "Together these used 4.2 vCPU-hours.", "These runs were for 4 cuts of its faces together."]}}